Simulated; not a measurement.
{"formula": "Ba6Ge2NF", "space_group": "P2_1/c", "property": "relaxed structure and formation energy", "method": {"name": "r²SCAN+rVV10", "program": "dft", "known_error": "On compounds with a large volume per atom in our tests, it missed measured formation enthalpies by 0.06 eV per atom and volumes by 1.7% on average. Its competing phases and elements may have used one too. Put on one zero, their energies agreed within 0.13 meV per atom in nine of ten, but about one magnetic run in fifty ended in another state."}, "notes": ["A learned potential took the relaxation's first steps, and DFT finished it. No distortion of lower symmetry was looked for, except any that an order of spins or orbitals brings, so the crystal may be unstable against one.", "The hull is built from a list of measured and predicted phases of these elements, in the same method. Most of those were relaxed by a learned potential and then loosely by DFT, which in a few left the potential's cell as it was.", "A label such as Ba1 counts that element's sites, in the structure's order.", "The formation energy is relative to bcc Ba, diamond Ge, N₂ molecules and F₂ molecules.", "Our list of phases has no other structure of this formula, so none was compared."], "caution": "Some of these results are doubtful; see the notes after them.", "values": {"formation_energy_eV_per_atom": -1.236, "energy_above_hull_meV_per_atom": 0, "cohesive_energy_eV_per_atom": 3.95, "band_gap_eV": 0.6, "gap_is_direct": false, "least_direct_gap_eV": 0.63, "density_g_per_cm3": 5.26, "volume_Å3_per_atom": 31.62, "magnetic_order": "none", "dimensions_of_bonding": 3, "is_polar": false, "nearest_neighbours_Å": {"Ba–N": 2.69, "Ba–F": 2.85, "Ba–Ge": 3.31}, "neighbours": {"Ba1": "1 N at 2.70 Å, 1 F at 2.85 Å (N–Ba–F 154°), 3 Ge (1 at 3.33, 1 at 3.65 and 1 at 3.80 Å) and 4 Ba at 3.79 to 3.83 Å", "Ba2": "1 N at 2.69 Å, 1 F at 2.86 Å (N–Ba–F 154°), 3 Ge (1 at 3.32, 1 at 3.61 and 1 at 3.84 Å) and 4 Ba at 3.77 to 3.85 Å", "Ba3": "1 N at 2.69 Å, 1 F at 2.86 Å (N–Ba–F 154°) and 2 Ge at 3.31 and 3.47 Å [BaNFGe₂, with angles of 89 to 154°]", "Ge": "8 Ba at 3.31 to 3.84 Å [2 more Ba at 4.33 to 4.37 Å]", "N": "6 Ba (4 at 2.69 and 2 at 2.70 Å) [NBa₆ octahedron]", "F": "6 Ba (2 at 2.85 and 4 at 2.86 Å) [FBa₆ octahedron]"}, "lowest_mixture_of_other_formulas": [{"formula": "Ba2Ge", "space_group": "Pnma", "share_of_atoms": 0.6, "formation_energy_eV_per_atom": -0.662, "structure_is_from": "the Materials Project"}, {"formula": "Ba2NF", "space_group": "R-3m", "share_of_atoms": 0.4, "formation_energy_eV_per_atom": -2.027, "structure_is_from": "the Materials Project"}], "energy_above_that_mixture_meV_per_atom": -29}, "structure": {"cell": {"a": 7.577, "b": 7.711, "c": 13.216, "beta": 125.01}, "sites": [["Ba", "4e", 0.1605, 0.2179, 0.4588], ["Ba", "4e", 0.2384, 0.7038, 0.4569], ["Ba", "4e", 0.3227, 0.0188, 0.242], ["Ge", "4e", 0.2369, 0.0403, 0.7496], ["N", "2a", 0, 0, 0], ["F", "2d", 0.5, 0, 0.5]], "relaxed_in": "r²SCAN+rVV10", "before_relaxation": {"source": "a calculated one from the Alexandria database", "space_group": "P2_1/c", "cell": {"a": 7.665, "b": 7.933, "c": 13.421, "beta": 124.77}, "sites": [["Ba", "4e", 0.1497, 0.212, 0.4556], ["Ba", "4e", 0.2405, 0.695, 0.4532], ["Ba", "4e", 0.3279, 0.0241, 0.2412], ["Ge", "4e", 0.2311, 0.0523, 0.748], ["N", "2a", 0, 0, 0], ["F", "2d", 0.5, 0, 0.5]]}}, "notes_on_the_results": {"notes": ["With a gap as narrow as this crystal's, r²SCAN+rVV10 can put the wrong valley lowest, as it does in Ge.", "The relaxed crystal is itself among the listed phases, one from Alexandria.", "No moments survive from a start with parallel spins.", "The band gap is indirect, from a point near k = (0.07, 0.13, 0.1) to Γ. At their nearest, the two edges' k-points lie 0.16 Å⁻¹ apart. The least direct gap lies at Γ. Here k is in the reciprocal axes of the conventional cell.", "At its size, the gap in r²SCAN+rVV10 is typically 20 to 40% too narrow, by our tests, and can be under half the real one."]}, "run_times": {"relaxation_and_ground_state": ["The learned potential PET-MAD, first guess at the structure, which DFT may not use (20 atoms): 12 s on 4 vCPUs (Intel Xeon).", "r²SCAN+rVV10 single point, 2 runs (20 atoms): 14 s (72 k-points) and 16 s (18 k-points, spin-polarised) on 16 vCPUs (AMD EPYC).", "r²SCAN+rVV10 relaxation (20 atoms, 36 k-points, 4 steps): 19 s on 16 vCPUs (AMD EPYC).", "r²SCAN+rVV10 single point with band energies, 2 runs (20 atoms, 36 k-points): 13 s (bands at 20 k-points) and 32 s (bands at 97 k-points) on 16 vCPUs (AMD EPYC).", "Together these used 26 vCPU-minutes."]}}